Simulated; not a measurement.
{"formula": "La5Si3", "space_group": "I4/mcm", "property": "relaxed structure and ground state", "method": {"name": "r²SCAN", "program": "VASP 6.6.1", "in_general": "The crystal is relaxed with density functional theory in VASP, a plane-wave PAW code, using r²SCAN, a meta-GGA functional, with spin. DFT starts from a learned potential's guess (PET-MAD or PET-OMat) where that lies near the starting structure, and from the starting structure too where the guess goes far. A few collinear magnetic orders are tried wherever a moment survives, and the relaxation keeps the starting symmetry unless such an order lowers it. All this is at 0 K, for perfectly ordered crystals, without zero-point energy, spin–orbit coupling, a Hubbard U or long-range dispersion forces. VASP gives the energies, forces and stresses, and our own optimiser moves the atoms and the cell, with the stress corrected for the finite cutoff."}, "structure": {"cell": {"a": 8.029, "c": 14.059}, "sites": [["La", "4c", 0, 0, 0], ["La", "16l", 0.1788, 0.6788, 0.147], ["Si", "4a", 0, 0, 0.25], ["Si", "8h", 0.3886, 0.8886, 0]], "relaxed_in": "r²SCAN", "starting_structure": "a measured one from the Crystallography Open Database", "before_relaxation": {"space_group": "I4/mcm", "cell": {"a": 7.976, "c": 14.107}, "sites": [["La", "4c", 0, 0, 0], ["La", "16l", 0.1769, 0.6769, 0.1466], ["Si", "4a", 0, 0, 0.25], ["Si", "8h", 0.3865, 0.8865, 0]]}}, "values": {"volume_Å3_per_atom": 28.32, "density_g_per_cm3": 5.71, "formation_energy_eV_per_atom": -0.676, "cohesive_energy_eV_per_atom": 4.89, "band_gap_eV": 0.0, "magnetic_order": "ferromagnetic", "net_spin_moment_μB_per_formula_unit": 0.96, "largest_atomic_spin_moment_μB": 0.36}, "measured": ["Measured at an unlisted temperature: a = 7.976 Å and c = 14.107 Å (Gout et al., Journal of Alloys and Compounds 338, 153, 2002; COD 1531377). The relaxed volume is 1.0% larger. In the measured cell, the relaxed fractional coordinates put every atom within 0.03 Å of its measured place."], "notes_on_the_results": {"notes": ["Relaxed La₅Si₃: space group I4/mcm, 16 atoms in the primitive cell, 28.32 Å³ per atom, 5.71 g/cm³", "Neighbours: La1 has 6 Si (4 at 3.25 and 2 at 3.51 Å) and 8 La at 3.60 Å. La2 has 5 Si (1 at 3.15, 2 at 3.16 and 2 at 3.29 Å) and 11 La (3 at 3.32 to 3.60 and 8 at 4.06 to 4.17 Å). Si1 has 10 La (8 at 3.29 and 2 at 3.51 Å). Si2 has 1 Si at 2.53 Å and 8 La (2 at 3.15, 4 at 3.16 and 2 at 3.25 Å).", "Formation energy: −0.676 eV per atom, from double hcp La (space group P6_3/mmc) and Si (space group Fd-3m).", "Cohesive energy: 4.89 eV per atom, from free atoms. The elements' own are La 3.93, Si 4.67. These all leave out spin–orbit coupling, which usually lowers a free atom's energy more than a bound one's, and so would probably lower the crystal's cohesive energy by up to about 0.06 eV per atom.", "Magnetism: ferromagnetic, with a net moment of 0.96 μB per formula unit (μ₀M = 0.049 T). The moments within atomic spheres, whose radii are about 0.4 of each atom's shortest bond and so grow with it, are La1 0.36, La2 0.05, Si1 −0.05 μB.", "This is the lowest state found from eight collinear starts (one more did not converge). On the structure relaxed from parallel spins, rougher runs with fewer k-points give the states these energies in meV per magnetic atom, by the share of La1–La1 pairs that are opposed: parallel, 0; none at 5.68 Å and all at 7.03 Å, +38; half at 5.68 Å and half at 7.03 Å (0.2 μB on La), +43; half at 5.68 Å and none at 7.03 Å (0.2 μB on La), +59. With each relaxed and with the full k-points, the best other state lies 40 meV per magnetic atom higher. The list leaves out the state without moments, which lies at +66. The atoms that count as magnetic here are 1/5 of the La.", "Band gap (r²SCAN): none, so it is a metal. The density of states at the Fermi level, averaged over about 0.1 eV, is 0.67 per eV per atom. Its spin polarisation is 45%, in favour of the majority spin."]}, "run_times": {"this_calculation": ["VASP, r²SCAN single point, 4 runs (16 atoms, light settings): from 5.3 min (75 k-points) to 99 min (4×4×4 k-mesh, spin-polarised) on 4 vCPUs, summing to 3.4 h.", "VASP, r²SCAN single point, 8 runs (spin-polarised): from 5.8 min (16 atoms, 75 k-points, light settings) to 2.4 h (32 atoms, 32 k-points, light settings) on 16 vCPUs, summing to 7.1 h.", "The learned potential PET-OMat, finite-difference Hessian to precondition DFT's relaxation, 3 runs: from 7 s (16 atoms) to 12 s (32 atoms) on 4 vCPUs (Intel Xeon), summing to 28 s.", "VASP, r²SCAN relaxation, 3 runs (spin-polarised): from 26 min (16 atoms, 75 k-points, 4 steps) to 2.9 h (32 atoms, 36 k-points, 3 steps) on 16 vCPUs (AMD EPYC), summing to 4.1 h.", "VASP, r²SCAN single point, unfinished (64 atoms, 16 k-points, spin-polarised, light settings): 6.0 h on 16 vCPUs (AMD EPYC).", "VASP, r²SCAN single point with band energies (16 atoms, 5×5×5 k-mesh, bands at 49 k-points, spin-polarised): 74 min on 16 vCPUs (AMD EPYC).", "Together these used 308 vCPU-hours."]}}